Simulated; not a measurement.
{"formula": "Ca5Cu2Ag", "space_group": "I4/mcm", "property": "orbital make-up of the electronic states", "method": {"name": "r²SCAN, with Löwdin's projections of the states", "program": "our DFT code", "known_error": "In our tests on 61 crystals, our DFT code and VASP agreed within 0.05 eV on a centre and 1 point on a share nine times in ten, but another choice of orbitals often changes a share by 10 to 60% of itself, and typically moves a centre by 0.1 eV, or by 0.3 for an early metal's d and 0.7 for a metal's p."}, "notes": ["Our DFT code projects the states on free atoms' orbitals, made orthogonal by Löwdin's method, and our own script averages over energy, so counts and shares are approximate.", "A shell's centre is the mean energy of the middle 80% of its filled states, over all its element's atoms, and its marks are the means around their 10% and 90% points. Its count includes its share of the bonds, so a formally empty shell has one too.", "Energies are from the Fermi level, and states are counted down to −12 eV. A shell may have gaps between its marks, so its centre is a mean and needn't be a level. Weight in a distant band can pull a mark far out, and the centre too.", "Densities of states are of both spins, and are converged to about 5%, except beside narrow peaks and in dips. Those at the Fermi level are averaged over about 0.1 eV, so beside a steep edge they take in its tail.", "The empty d shell of Ca is projected on for the shares, and not for the counts.", "The d shell of Ca is wide enough to take in part of the neighbours' states, so its weight at the Fermi level can be too high."], "caution": "Some of these results are doubtful; see the notes after them.", "structure": {"cell": {"a": 7.741, "c": 14.806}, "sites": [["Ca", "4c", 0, 0, 0], ["Ca", "16l", 0.1717, 0.6717, 0.1413], ["Cu", "8h", 0.389, 0.889, 0], ["Ag", "4a", 0, 0, 0.25]], "relaxed_in": "r²SCAN", "starting_structure": "a calculated one from the Alexandria database"}, "values": {"filled_shells": {"Cu 3d": {"electrons_per_atom": 9.9, "centre_eV": -3.04, "lower_mark_eV": -3.4, "upper_mark_eV": -2.6}, "Ag 4d": {"electrons_per_atom": 9.9, "centre_eV": -4.9, "lower_mark_eV": -5.0, "upper_mark_eV": -4.8}}, "states_at_the_fermi_level_per_eV_per_atom": 0.56, "mean_states_per_eV_per_atom_in_ranges_from_the_fermi_level": {"−1.5 to 0 eV": 0.45, "−0.3 to 0 eV": 0.55, "0 to 0.3 eV": 0.65, "0 to 1.5 eV": 0.93}, "shares_at_the_fermi_level_percent": {"Ca 3d": 53, "Cu 3d": 2, "Ag 4d": 1, "the rest": 44}, "states_at_the_fermi_level_per_eV_per_atom_of_its_element": {"Ca 3d": 0.48, "Cu 3d": 0.049, "Ag 4d": 0.026}}, "ground_state": {"method": "r²SCAN", "program": "our DFT code", "energy_above_hull_meV_per_atom": 0, "magnetic_order": "none"}, "notes_on_the_results": {"notes": ["Within 1.5 eV of the Fermi level the density of states, per eV and atom and averaged over about 0.1 eV, is highest (1.28) at +1.20 eV. It stays above half of that from +0.08 to +1.43 eV. Within 1.5 eV of the Fermi level it is lowest (0.25) at −1.40 eV.", "The rest of the states lies in shells that aren't named, such as most elements' outer s, or in no orbital, as between the atoms. At the Fermi level it is so large that the named shells are a poor description. Most metals' empty p shells aren't projected on, so their neighbours' counts and shares take in part of that weight."]}, "run_times": {"this_property": ["Our DFT code, r²SCAN single point with density of states, 2 runs (16 atoms, 5×5×5 k-mesh, 10×10×10 k-mesh for the density of states): 37 to 40 s each on 16 vCPUs (AMD EPYC).", "Of these, the runs added for the analysis of the shells (methods run: r²SCAN) used 11 vCPU-minutes.", "Of these, the runs added for the analysis of the Fermi level (methods run: r²SCAN) used 9.9 vCPU-minutes.", "A calculation may also rest on runs that weren't added for it."]}}